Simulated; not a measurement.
{"formula": "Be2PN3", "space_group": "Cmc2_1", "property": "shifts of the vibrations at Γ with pressure", "method": {"name": "harmonic modes at Γ, from force constants by perturbation theory in r²SCAN, in cells with 2% less and more volume, with the shape and atoms relaxed", "program": "The DFT code, with our own scripts for the modes and their slopes", "known_error": "In our tests on 14 insulators without moments, half of 62 measured slopes, all under 10 cm⁻¹ per GPa, were met within 0.4, and nine in ten within 1.1."}, "notes": ["A Grüneisen parameter is −d ln ν/d ln V, and a slope is that times the frequency over the bulk modulus, both at zero pressure and 0 K.", "Polar modes are taken at their transverse frequencies.", "In our tests, two codes' Grüneisen parameters differed by up to 0.15 for lines above 170 cm⁻¹, and mostly by up to 0.4 for those from 90 to 150, and none under 90 was compared.", "The remaining notes are on the crystal's structure and ground state.", "The gap in r²SCAN is typically 20 to 30% too narrow, by our tests."], "structure": {"cell": {"a": 8.428, "b": 4.873, "c": 4.564}, "sites": [["Be", "8b", 0.1714, 0.1613, 0], ["P", "4a", 0, 0.3236, 0.484], ["N", "4a", 0, 0.3509, 0.8554], ["N", "8b", 0.16, 0.1733, 0.3794]], "relaxed_in": "r²SCAN", "starting_structure": "a calculated one, made by putting other elements into a structure from the Materials Project or the Crystallography Open Database and relaxing it with the learned potential PET-OMat"}, "values": {"highest_mode_slope_cm-1_per_GPa": 4.2, "highest_mode_gruneisen_parameter": 0.94, "least_gruneisen_parameter_of_modes_from_50_cm-1": 0.1, "modes": [{"frequency_cm-1": 332, "symmetry": "A2", "allowed_in": "Raman", "gruneisen_parameter": 0.1, "slope_cm-1_per_GPa": 0.1, "kinetic_energy_and_motion": "N 44%, P 40%, Be 16%"}, {"frequency_cm-1": 343, "symmetry": "A1", "allowed_in": "Raman and infrared", "gruneisen_parameter": 0.12, "slope_cm-1_per_GPa": 0.2, "kinetic_energy_and_motion": "N 47%, P 34%, Be 20%"}, {"frequency_cm-1": 485, "symmetry": "A1", "allowed_in": "Raman and infrared", "gruneisen_parameter": 0.95, "slope_cm-1_per_GPa": 2.0, "kinetic_energy_and_motion": "P 40%, Be 34%, N 27%"}, {"frequency_cm-1": 490, "symmetry": "A2", "allowed_in": "Raman", "gruneisen_parameter": 1.52, "slope_cm-1_per_GPa": 3.2, "kinetic_energy_and_motion": "N 60%, Be 36%"}, {"frequency_cm-1": 503, "symmetry": "B2", "allowed_in": "Raman and infrared", "gruneisen_parameter": 0.46, "slope_cm-1_per_GPa": 1.0, "kinetic_energy_and_motion": "P 57%, Be 24%, N 19%"}, {"frequency_cm-1": 505, "symmetry": "B1", "allowed_in": "Raman and infrared", "gruneisen_parameter": 1.5, "slope_cm-1_per_GPa": 3.3, "kinetic_energy_and_motion": "N 54%, Be 41%"}, {"frequency_cm-1": 543, "symmetry": "A2", "allowed_in": "Raman", "gruneisen_parameter": 0.51, "slope_cm-1_per_GPa": 1.2, "kinetic_energy_and_motion": "Be 48%, N 37%, P 16%"}, {"frequency_cm-1": 544, "symmetry": "B2", "allowed_in": "Raman and infrared", "gruneisen_parameter": 0.41, "slope_cm-1_per_GPa": 1.0, "kinetic_energy_and_motion": "N 40%, Be 33%, P 27%"}, {"frequency_cm-1": 544, "symmetry": "B1", "allowed_in": "Raman and infrared", "gruneisen_parameter": 0.86, "slope_cm-1_per_GPa": 2.0, "kinetic_energy_and_motion": "N 63%, Be 37%"}, {"frequency_cm-1": 551, "symmetry": "A2", "allowed_in": "Raman", "gruneisen_parameter": 0.8, "slope_cm-1_per_GPa": 1.9, "kinetic_energy_and_motion": "N 62%, Be 36%"}, {"frequency_cm-1": 606, "symmetry": "A1", "allowed_in": "Raman and infrared", "gruneisen_parameter": 1.63, "slope_cm-1_per_GPa": 4.3, "kinetic_energy_and_motion": "Be 78%"}, {"frequency_cm-1": 611, "symmetry": "B2", "allowed_in": "Raman and infrared", "gruneisen_parameter": 1.68, "slope_cm-1_per_GPa": 4.4, "kinetic_energy_and_motion": "Be 79%, N 16%"}, {"frequency_cm-1": 620, "symmetry": "B1", "allowed_in": "Raman and infrared", "gruneisen_parameter": 1.44, "slope_cm-1_per_GPa": 3.9, "kinetic_energy_and_motion": "Be 66%, N 34%"}, {"frequency_cm-1": 646, "symmetry": "A2", "allowed_in": "Raman", "gruneisen_parameter": 1.6, "slope_cm-1_per_GPa": 4.5, "kinetic_energy_and_motion": "N 59%, Be 40%"}, {"frequency_cm-1": 656, "symmetry": "A1", "allowed_in": "Raman and infrared", "gruneisen_parameter": 0.57, "slope_cm-1_per_GPa": 1.6, "kinetic_energy_and_motion": "Be 41%, P 38%, N 21%"}, {"frequency_cm-1": 677, "symmetry": "B2", "allowed_in": "Raman and infrared", "gruneisen_parameter": 1.44, "slope_cm-1_per_GPa": 4.2, "kinetic_energy_and_motion": "N 70%, Be 27%"}, {"frequency_cm-1": 684, "symmetry": "B1", "allowed_in": "Raman and infrared", "gruneisen_parameter": 0.74, "slope_cm-1_per_GPa": 2.2, "kinetic_energy_and_motion": "N 61%, P 21%, Be 18%"}, {"frequency_cm-1": 686, "symmetry": "A1", "allowed_in": "Raman and infrared", "gruneisen_parameter": 1.25, "slope_cm-1_per_GPa": 3.7, "kinetic_energy_and_motion": "N 62%, Be 30%"}, {"frequency_cm-1": 707, "symmetry": "A2", "allowed_in": "Raman", "gruneisen_parameter": 1.91, "slope_cm-1_per_GPa": 5.8, "kinetic_energy_and_motion": "Be 54%, N 46%"}, {"frequency_cm-1": 710, "symmetry": "B1", "allowed_in": "Raman and infrared", "gruneisen_parameter": 1.87, "slope_cm-1_per_GPa": 5.7, "kinetic_energy_and_motion": "N 52%, Be 47%"}, {"frequency_cm-1": 726, "symmetry": "A1", "allowed_in": "Raman and infrared", "gruneisen_parameter": 1.51, "slope_cm-1_per_GPa": 4.7, "kinetic_energy_and_motion": "N 47%, Be 46%"}, {"frequency_cm-1": 746, "symmetry": "A1", "allowed_in": "Raman and infrared", "gruneisen_parameter": 1.61, "slope_cm-1_per_GPa": 5.2, "kinetic_energy_and_motion": "N 67%, Be 30%"}, {"frequency_cm-1": 763, "symmetry": "A2", "allowed_in": "Raman", "gruneisen_parameter": 1.3, "slope_cm-1_per_GPa": 4.3, "kinetic_energy_and_motion": "Be 69%, N 27%"}, {"frequency_cm-1": 766, "symmetry": "B1", "allowed_in": "Raman and infrared", "gruneisen_parameter": 1.26, "slope_cm-1_per_GPa": 4.2, "kinetic_energy_and_motion": "Be 71%, N 20%"}, {"frequency_cm-1": 771, "symmetry": "B2", "allowed_in": "Raman and infrared", "gruneisen_parameter": 1.57, "slope_cm-1_per_GPa": 5.2, "kinetic_energy_and_motion": "Be 51%, N 43%"}, {"frequency_cm-1": 801, "symmetry": "B2", "allowed_in": "Raman and infrared", "gruneisen_parameter": 1.05, "slope_cm-1_per_GPa": 3.6, "kinetic_energy_and_motion": "N 41%, P 32%, Be 27%; stretches P–N"}, {"frequency_cm-1": 829, "symmetry": "B2", "allowed_in": "Raman and infrared", "gruneisen_parameter": 0.72, "slope_cm-1_per_GPa": 2.6, "kinetic_energy_and_motion": "N 51%, Be 37%"}, {"frequency_cm-1": 899, "symmetry": "A1", "allowed_in": "Raman and infrared", "gruneisen_parameter": 0.97, "slope_cm-1_per_GPa": 3.8, "kinetic_energy_and_motion": "N 91%; stretches P–N"}, {"frequency_cm-1": 918, "symmetry": "B2", "allowed_in": "Raman and infrared", "gruneisen_parameter": 0.95, "slope_cm-1_per_GPa": 3.8, "kinetic_energy_and_motion": "N 84%, P 16%; stretches P–N"}, {"frequency_cm-1": 975, "symmetry": "B2", "allowed_in": "Raman and infrared", "gruneisen_parameter": 0.92, "slope_cm-1_per_GPa": 3.9, "kinetic_energy_and_motion": "N 90%; stretches P–N"}, {"frequency_cm-1": 1017, "symmetry": "A1", "allowed_in": "Raman and infrared", "gruneisen_parameter": 0.84, "slope_cm-1_per_GPa": 3.7, "kinetic_energy_and_motion": "N 81%, P 19%; stretches P–N"}, {"frequency_cm-1": 1019, "symmetry": "A2", "allowed_in": "Raman", "gruneisen_parameter": 0.93, "slope_cm-1_per_GPa": 4.1, "kinetic_energy_and_motion": "N 67%, P 33%; stretches P–N"}, {"frequency_cm-1": 1025, "symmetry": "B1", "allowed_in": "Raman and infrared", "gruneisen_parameter": 0.94, "slope_cm-1_per_GPa": 4.2, "kinetic_energy_and_motion": "N 70%, P 30%; stretches P–N"}], "bulk_modulus_GPa": 231, "percent_change_of_axes_for_1_percent_of_volume": {"a": 0.35, "b": 0.34, "c": 0.31}}, "ground_state": {"method": "r²SCAN", "program": "dft", "energy_above_hull_meV_per_atom": 0, "magnetic_order": "none"}, "notes_on_the_results": {"notes": ["A separate calculation of its harmonic spectrum, by frozen waves, found no imaginary mode at its own wavevectors."]}, "run_times": {"this_property": ["r²SCAN relaxation in a fixed cell, 3 runs (12 atoms, 448 k-points): from 11 s (2 steps) to 20 s (5 steps) on 4 vCPUs, summing to 50 s.", "r²SCAN relaxation in a fixed cell (12 atoms, 448 k-points, 5 steps): 13 s on 16 vCPUs (AMD EPYC).", "r²SCAN relaxation in a fixed cell, 2 runs (12 atoms, 448 k-points): 4 s (2 steps) and 9 s (3 steps) on 16 vCPUs.", "r²SCAN DFPT Γ-point phonons with their ground state, 3 runs (12 atoms, 90 k-points): 6 to 13 s each on 16 vCPUs, summing to 31 s.", "Together these used 19 vCPU-minutes."]}}